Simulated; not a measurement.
{"formula": "AgIn4F12", "space_group": "I4/mmm", "property": "Bader charges", "method": {"name": "r²SCAN, with Bader's analysis of the density", "program": "our DFT code", "known_error": "In our tests on over 100 crystals, our DFT code's and VASP's mean charges of an element differed by 0.01 e in the median, and by about 0.3 e at most, in perchlorates, where our DFT code's match a calculation with all the electrons."}, "notes": ["A Bader charge is not an oxidation state: in a salt it's usually smaller, and in an alloy it also counts how the atoms share the space.", "Our own script averages the atoms' charges, and gives any maximum of the density on a bond between two like atoms of a non-metal or metalloid to those atoms.", "Electrons between the atoms, as in an electride, count as an atom's unless the density has a maximum there."], "caution": "The crystal's structure or ground state is in some doubt; see the notes after the results.", "structure": {"cell": {"a": 8.303, "c": 8.115}, "sites": [["Ag", "2a", 0, 0, 0], ["In", "8f", 0.25, 0.25, 0.25], ["F", "8h", 0.2943, 0.2943, 0], ["F", "16n", 0, 0.2477, 0.1976]], "relaxed_in": "r²SCAN", "starting_structure": "a calculated one from the Alexandria database"}, "values": {"mean_charges_e": {"Ag": 0.71, "In": 2.14, "F": -0.77}, "mean_basin_volumes_Å3": {"Ag": 19.1, "In": 12.0, "F": 16.1}}, "ground_state": {"method": "r²SCAN", "program": "our DFT code", "energy_above_hull_meV_per_atom": 115, "magnetic_order": "none"}, "notes_on_the_results": {"notes": ["The basins leave out 7% of the cell, where the density is under 0.001 electrons per bohr³.", "The remaining notes are on the crystal's structure and ground state.", "The ground state's Fermi level lies about 1.5 eV above a gap of about 2.1 eV, with 1 electron between them for every 17 atoms.", "In our runs, under 1% of the halogen-rich crystals that began from a measured structure were metals without moments. So the real crystal may distort, split its valences or take moments, and have a gap, though HSE06 seldom opened one in such a metal's own structure."]}, "run_times": {"this_property": ["Our DFT code, r²SCAN single point with Bader charges (17 atoms, 7×7×7 k-mesh): 36 s on 4 vCPUs (AMD EPYC)."]}}